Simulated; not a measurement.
{"formula": "K2O", "space_group": "Fm-3m", "property": "refractive index and optical absorption", "method": {"name": "r²SCAN by independent particles, moved to HSE06's gap, without excitons, local fields, phonons or spin–orbit coupling", "program": "dft", "known_error": "In our tests on 54 crystals with direct gaps over 1.2 eV, it missed the refractive index measured below the gap by 3% on average, while Abbe numbers were about a quarter too high, and absorption near the edge was often only half the measured."}, "notes": ["The onsets share the error of HSE06's gap. In our tests on 150 semiconductors to which it gave 1 to 4 eV, HSE06 missed the measured gap by 0.3 eV on average, and was up to about 1 eV too narrow in ionic ones.", "The remaining notes are on the crystal's structure and ground state.", "The gap in r²SCAN is typically 20 to 30% too narrow, by our tests."], "values": {"refractive_index_at_long_wavelengths": 1.69, "electronic_permittivity": 2.87, "refractive_index_at_589_nm": 1.75, "abbe_number": 16, "onset_of_direct_absorption_at_1_per_μm_eV": 3.67, "onset_above_band_gap_eV": 0.51, "onset_of_direct_absorption_at_10_per_μm_eV": 4.09, "direct_absorption_at_589_nm_per_μm": 0, "efficiency_of_an_ideal_solar_cell_0.5_μm_thick_by_direct_absorption_percent": 0.5}, "structure": {"cell": {"a": 6.363}, "sites": [["K", "8c", 0.25, 0.25, 0.25], ["O", "4a", 0, 0, 0]], "relaxed_in": "r²SCAN", "starting_structure": "a measured one from the Crystallography Open Database"}, "ground_state": {"method": "r²SCAN", "program": "dft", "energy_above_hull_meV_per_atom": 0, "magnetic_order": "none"}, "notes_on_the_results": {"notes": ["Every transition is moved up by 0.90 eV, which makes the least direct gap 3.67 eV, as in HSE06. The band gap in HSE06 is 3.15 eV, and without phonons nothing is absorbed between the two.", "The transition across r²SCAN's least direct gap, at Γ, is allowed: its Kane energy 2|p|²/m is 3.36 eV, as a mean over polarisations. That is summed over the 3 transitions within about 0.03 eV of the lowest.", "Up to 11 eV, the mean ε₂, smoothed, has peaks of 7.2 at 5.1 eV, 3.5 at 7.9 eV and 2.3 at 9.8 eV.", "Sunlight (AM1.5G) offers 1.2 mA/cm² above the band gap of 3.15 eV, of which a film 500 nm thick on a mirror, with no reflection at its front, absorbs 0.2 by direct transitions. With only the radiative loss of a perfect absorber with that gap, a film's efficiency would be 0.5%. With so indirect a gap a real film also absorbs with a phonon's help, as silicon does, and could be far more efficient."]}, "run_times": {"this_property": ["HSE06 single point with band energies (3 atoms, 5×5×5 k-mesh, bands at 3 k-points): 5 s on 16 vCPUs (AMD EPYC).", "r²SCAN single point with independent-particle optics, 2 runs (3 atoms, 7×7×7 k-mesh): 2 s (1 k-point for the optics, 7 empty bands) and 5 s (13 empty bands) on 4 vCPUs (AMD EPYC).", "Together these used 1.8 vCPU-minutes."]}}